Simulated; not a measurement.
{"title": "A matched pair for the selective deposition of HfO₂: Hf(NMe₂)₄, with no inhibitor, on W(110) and on Si₃N₄", "precursor": "Hf(NMe₂)₄ [tetrakis(dimethylamido)hafnium]", "series": ["Selective deposition: each precursor, with no inhibitor, on two surfaces. The first is bare W(110), and the second is amorphous Si₃N₄ with 4.3 NH₂ and 4.3 NH per nm²", "Selective deposition: Hf(NMe₂)₄ [tetrakis(dimethylamido)hafnium], with no inhibitor, on two surfaces. The first is bare W(110), and the second is each member in turn"], "method": "Plane-wave PAW DFT, on periodic slabs. Learned potentials quenched any glass and proposed the poses and paths, and r²SCAN+rVV10 refined the lowest, so it gives the structures, bond lengths and charges. The other functionals' energies are single points on those structures, with hybrids only where the slab has a gap. A lower pose or path may exist, and only a few sorts of first reaction were searched.", "known_errors": "Such calculations failed our test of whether they predict a measured selectivity. A kinetic rule, which we fixed beforehand, turned their energies into a call of growth on one surface, on the other, or with no selectivity. It was right for 22 of 50 published cases (44%), where always saying “no selectivity” is right for 25. Of the 25 selective cases it got 6 and had 3 backwards, and it called 9 of the other 25 selective. Where all the functionals agreed it was right for 19 of 38. On 24 further cases it got 11, as does that same guess. This tests the slabs, the energies and that rule together, and says nothing of any one energy's accuracy. The simpler comparisons of rates that are given here weren't tested themselves, and neither they nor the methods' agreement should be read as a forecast of whether or where a film grows. Each surface is one small, ideal patch, which is taken to stay as it is. A rate is that of the most reactive site that was found, however scarce, so a face with few such sites can seem as reactive as one with many. Steps, grain boundaries, dirt, later reactions, the precursor's decomposition in the gas and the growth of nuclei are left out, so a ratio of first steps' rates isn't a film's selectivity. This method's transition states missed our check against measurements: r²SCAN+rVV10 put 18 of 19, mostly of small molecules on silicon and metals, lower against the gas than experiments do, and was off by 0.38 eV on average (76% of their mean size, or 3.7 decades in a rate at 250 °C), and rev-vdW-DF2 by 0.30 eV (59%). A second check judged r²SCAN+rVV10's mean errors by pass marks that we fixed beforehand. Its measurements are mostly of small molecules, and its desorptions mostly of weakly bound ones, near 200 K. The 55 free-energy barriers to desorption from metals were 22% off, mostly too high, which passes, but is no better than guessing one value for all (rev-vdW-DF2 was 30% off, mostly too low, and misses). Without Au and Ag r²SCAN+rVV10's error is 32%, which would miss. The 31 on bare oxides and graphite were 18% off, which passes (rev-vdW-DF2 was 29% off, and misses). The 20 prefactors of desorption were 1.5 decades off, mostly too high, which only just passes, but is no better than guessing one value for all. The 16 free-energy barriers to a first reaction on metals were 26% off, mostly too low, which misses (rev-vdW-DF2 was 26% off, mostly too low, and misses). The 14 free-energy barriers to a layer's decomposition on metals were 51% off, mostly too high, which misses, and is no better than guessing one value for all (rev-vdW-DF2 was 50% off, and misses). The worst was four times too high, in a perfect layer that left its fragments no free site, and 3 more layers gave no value. The 10 chances that a precursor reacts at a collision were 4.2 decades off, too high in 8, which misses, and is no better than guessing one value for all (rev-vdW-DF2 was 4.0 decades off, too high in 8, and misses). About half of those references are our estimates from the dose that saturates a face, whereas the calculation is for its best site. The 12 chances that H₂ or CH₄ reacts at a collision with a metal were 1.6 decades off, too high in 12, which passes (rev-vdW-DF2 was 1.0 decades off, too high in 10, and passes). The 43 full layers' densities were 27% off, which misses. On metals the outcome was right for 42 of 43 molecules that react on heating, and 18 of 27 that leave whole, which misses. Another 5 of its slowest cases hadn't ended. No rate was checked for a precursor of Mo, Ru or Hf, on a native oxide, or for any precursor on a layer. The Si₃N₄ slab isn't in its lowest form. The values here count from the slab as it was prepared, unless they say otherwise.", "definitions": "Energies are electronic ones, in eV, with no zero-point term. A binding energy, a top and a reaction energy count from the surface and the molecule apart, and are negative where they lie lower. A reaction's top is its highest saddle, or what stands in for one, and its products may lie higher still. Its barrier is that top above the whole molecule's bound state, as it's given. No barrier was searched between that state and the gas or a path's start, so the desorption barrier is taken as the binding's size. A reaction's values are those of the site where its path was followed, and its product may lie lower at another. A table of the fastest reaction's rates takes each method's own fastest at each temperature. A star marks what is bound to the surface, and ·H a molecule or ligand that has taken up a hydrogen.", "rates": {"about": "Rates are by transition-state theory, from each named method's energies on r²SCAN+rVV10's structures, with a value for each temperature. The spread is the range of the methods' logarithms. rev-vdW-DF2 and optB88-vdW are close kin, so their agreement shows little. Gases are ideal, with their translation, rigid rotation, symmetry number and spin. Calculated vibrations are r²SCAN+rVV10's harmonic ones, of the whole molecule and of the surface's light atoms that it engages. A small imaginary one counts as real, and any under 50 cm⁻¹ is raised to that. Estimated vibrations come from a rule of ours, which turns a gas's rigid motions into soft vibrations and is fitted to calculated ones, so their prefactors are only typical ones. On 919 calculated states, most of them outside that fit, it misses the free energy's thermal part by 12% on average (about 13-fold in a rate at 280 °C), and by far more with bulky ligands, so it's shifted to match a like calculated state where there is one. Every site is taken to cover 0.2 nm², to match the calculated one, to ignore its neighbours and to trap each molecule that strikes it while it's empty. Desorption follows from that by detailed balance. “At once” marks a constant over kT/h, about 10¹³ s⁻¹, where this theory fails and no spread is given. A reaction's rate is how fast an unreacted site is converted for good, if that were its only reaction. A product can fall back until its by-product leaves, or until a further step uses it up, which is assumed to take a second. Only the time that a site spends unreacted is counted, so a rate can exceed that step's. An H atom that splits off an arriving molecule on a metal is assumed not to return. The rate includes the wait for a molecule, so it can't exceed the collisions, and methods that all reach that limit may still differ on the barrier. Tunnelling, other conformers and a weakly bound molecule's free gliding are left out, so the spread isn't the whole error. These are single steps on an ideal face, and not rates of growth.", "celsius": [150, 250, 350], "pressures_Pa": {"precursor": 10}}, "surfaces": {"W(110)": {"is": "bare W(110)", "work_function_eV": {"r²SCAN+rVV10": 4.99}}, "Si₃N₄": {"is": "amorphous Si₃N₄ with 4.3 NH₂ and 4.3 NH per nm²", "note": "This is one patch of 1.2 nm² of one glass, whose sites differ from each other and from other patches'. Its top has tetrahedra that share an edge, which may be unusually reactive.", "slab's_band_edges_from_the_vacuum_eV": {"r²SCAN+rVV10": {"highest_filled": -4.53, "lowest_empty": -0.76}, "HSE06-D3(BJ)": {"highest_filled": -5.15, "lowest_empty": -0.75}}}}, "precursor_on_the_clean_surfaces": {"W(110)": {"cell": "1.13 nm², 64 atoms before the gas, 3×3 k-points and 510 eV", "whole_molecule": {"held_by": "3 bonds between its Hf and the face's W and 3 bonds between its N and the face's W", "shortest_distances_Å": {"its Hf to the face's W": 2.97, "its N to the face's W": 2.3}, "its_most_stretched_bond": "Hf–N, by 7%", "bader_charge_of_the_bound_molecule_e": -0.37, "binding_energy_eV": {"r²SCAN+rVV10": -4.02, "rev-vdW-DF2": -3.41, "optB88-vdW": -3.36, "spread": "0.66 eV (16%)"}, "vibrations": "calculated", "desorption": {"log10_prefactor_per_second_at_250_C": 23.8, "log10_rate_constant_per_second": {"r²SCAN+rVV10": [-23.7, -14.6, -8.5], "rev-vdW-DF2": [-16.6, -8.8, -3.6], "optB88-vdW": [-15.9, -8.3, -3.2], "spread": [7.8, 6.3, 5.3]}}}, "fastest_reaction_by_r²SCAN+rVV10_at_250_C": {"equation": "Hf(NMe₂)₄ → C₈H₂₃HfN₄* + H*, by C–H scission", "sort": "scission of one of its C–H bonds", "lengths_at_its_top_Å": {"C–H, parting": 1.48}, "bader_charge_of_the_gas's_atoms_at_its_end_e": -1.24, "barrier_eV": {"r²SCAN+rVV10": 0.4, "rev-vdW-DF2": 0.37, "optB88-vdW": 0.44, "spread": "0.07 eV (18%)"}, "top_eV": {"r²SCAN+rVV10": -3.62, "rev-vdW-DF2": -3.04, "optB88-vdW": -2.92, "spread": "0.70 eV (19%)"}, "reaction_energy_eV": {"r²SCAN+rVV10": -4.89, "rev-vdW-DF2": -4.13, "optB88-vdW": -3.96, "spread": "0.93 eV (19%)"}, "vibrations": "calculated", "log10_prefactor_per_second_at_250_C": 13.2}, "log10_rate_of_the_fastest_reaction_per_site_per_second": {"r²SCAN+rVV10": [4.1, 4.1, 4.0], "rev-vdW-DF2": [4.1, 4.1, 4.0], "optB88-vdW": [4.1, 4.1, 4.0], "spread": [0.0, 0.0, 0.0]}, "other_reactions": [{"equation": "Hf(NMe₂)₄ → Hf(NMe₂)₃* + NMe₂*", "doubts": ["Some of these results are doubtful; see the notes after them."], "r²SCAN+rVV10": {"top_eV": -3.58, "reaction_energy_eV": -4.24}, "notes_on_the_results": {"doubts": ["At 250 °C its product mostly falls back.", "One of its bonds parts where no saddle was located, so its saddle is that of another stage."]}}]}, "Si₃N₄": {"cell": "1.16 nm², 105 atoms before the gas, 1×1 k-points and 510 eV", "doubts": ["Some of these results are doubtful; see the notes after them."], "whole_molecule": {"held_by": "1 bond between its N and the face's Si and 2 bonds between its Hf and the face's N", "shortest_distances_Å": {"its N to the face's Si": 1.94, "its Hf to the face's N": 2.43}, "its_most_stretched_bond": "Hf–N, by 20%", "bader_charge_of_the_bound_molecule_e": -0.08, "binding_energy_eV": {"r²SCAN+rVV10": -1.25, "rev-vdW-DF2": -0.98, "optB88-vdW": -1.29, "HSE06-D3(BJ)": -1.34, "ωB97M-V": -1.46, "spread": "0.48 eV (38%)"}, "vibrations": "calculated", "desorption": {"log10_prefactor_per_second_at_250_C": 23.6, "log10_rate_constant_per_second": {"r²SCAN+rVV10": [10.5, 13.0, "at once"], "rev-vdW-DF2": ["at once", "at once", "at once"], "optB88-vdW": [9.9, 12.6, "at once"], "HSE06-D3(BJ)": [9.3, 12.1, "at once"], "ωB97M-V": [7.9, 10.9, 13.0]}}}, "fastest_reaction_by_r²SCAN+rVV10_at_250_C": {"equation": "N–H* + Hf(NMe₂)₄ → N–Hf(NMe₂)₃* + HNMe₂", "doubts": ["Some of these results are doubtful; see the notes after them."], "sort": "exchange of its NMe₂ with the face's N–H", "lengths_at_its_top_Å": {"N–H, parting": 1.32, "H–N, forming": 1.27, "Hf–N, forming": 2.56}, "barrier_eV": {"r²SCAN+rVV10": 0.34, "rev-vdW-DF2": 0.35, "optB88-vdW": 0.35, "HSE06-D3(BJ)": 0.41, "ωB97M-V": 0.47, "spread": "0.13 eV (38%)"}, "top_eV": {"r²SCAN+rVV10": -0.91, "rev-vdW-DF2": -0.63, "optB88-vdW": -0.94, "HSE06-D3(BJ)": -0.93, "ωB97M-V": -0.99, "spread": "0.36 eV (40%)"}, "reaction_energy_with_the_by_product_in_the_gas_eV": {"r²SCAN+rVV10": -0.33, "rev-vdW-DF2": -0.21, "optB88-vdW": -0.4, "HSE06-D3(BJ)": -0.52, "ωB97M-V": -0.39, "spread": "0.31 eV (94%)"}, "the_same_with_the_product_settled_to_a_lower_form_which_the_rates_do_not_use_eV": {"r²SCAN+rVV10": -1.11, "rev-vdW-DF2": -0.92, "optB88-vdW": -1.14, "HSE06-D3(BJ)": -1.28, "ωB97M-V": -1.27, "spread": "0.36 eV (32%)"}, "desorption_barrier_of_the_by_product_eV": {"r²SCAN+rVV10": 0.65, "rev-vdW-DF2": 0.51, "optB88-vdW": 0.64, "HSE06-D3(BJ)": 0.53, "ωB97M-V": 0.73, "spread": "0.22 eV (34%)"}, "vibrations": "calculated", "log10_prefactor_per_second_at_250_C": 13.1, "notes_on_the_results": {"doubts": ["A neighbouring proton served, and at the path's end its group hasn't got the reacting group's own in return.", "On its path the molecule comes near its periodic image, so the values include that contact."]}}, "log10_rate_of_the_fastest_reaction_per_site_per_second": {"r²SCAN+rVV10": [3.3, 1.8, 0.5], "rev-vdW-DF2": [0.6, -0.8, -1.7], "optB88-vdW": [3.8, 2.1, 0.8], "HSE06-D3(BJ)": [3.8, 2.1, 0.7], "ωB97M-V": [3.9, 2.6, 1.1], "spread": [3.3, 3.4, 2.8]}, "other_reactions": [{"equation": "Hf(NMe₂)₄ → HfC₈H₂₄N₄*, with new covalent bonds, with further changes of bonds", "doubts": ["Some of these results are doubtful; see the notes after them."], "r²SCAN+rVV10": {"top_eV": 0.07, "reaction_energy_eV": -2.14}, "notes_on_the_results": {"doubts": ["Bonds other than its own changed too, and the energies include that.", "Its reaction energy is that of a lower form of the product, to which no way was calculated."]}}], "notes_on_the_results": {"doubts": ["The bound molecule has a bond far longer than in the gas (Hf–N, by 20%), so it's only loosely called whole."]}}}, "comparison": {"about": "These are calculated steps on ideal slabs, and no forecast of whether or where a film grows, even where the methods agree. A rule that we built on such steps called 22 of 50 published cases of selective deposition rightly (44%), where always saying “no selectivity” gets 25. What follows comes from the same states as the rates above. The precursor's uptake is how often an empty site gains it for at least a second. Where the bound molecule stays that long, every collision is assumed to count, less any that a calculated saddle before that state turns back. Otherwise it's the collisions times the chance of its likeliest reaction that leaves its central atom there. It has a range where a product can fall back or carry that atom off, or where the whole molecule, if it ignored its neighbours, would fill most sites but leaves within a second, as the further step that uses that state up takes a second or no time. Where r²SCAN+rVV10 has a by-product leave within that second, its calculated exit is the further step, and gives no range.", "log10_of_the_precursor's_uptake_on_W(110)_over_that_on_Si₃N₄": {"r²SCAN+rVV10": [0.8, 2.3, 3.5], "rev-vdW-DF2": [3.5, 4.9, 5.8], "optB88-vdW": [0.3, 1.9, 3.3], "spread": [3.2, 3.0, 2.5]}, "at_250_C": "By r²SCAN+rVV10, on W(110) the precursor binds by 4.0 eV and stays, and is assumed to be taken up at every collision, which is an upper limit, as any barrier on its way in is left out. On Si₃N₄ the precursor is taken up by reacting (N–H* + Hf(NMe₂)₄ → N–Hf(NMe₂)₃* + HNMe₂), at about 10^2 s⁻¹. Its calculated uptake is at least tenfold faster on W(110) by all 3 methods. It's over 1 s⁻¹ on both by r²SCAN+rVV10 and optB88-vdW."}, "run_times": {"about": "Measured hours of all the calculations that this pair draws on, most of which other records share. A card is a GPU.", "programs": ["dft", "dft", "PET-MAD-S 1.6.0", "simple-dftd3 1.7"], "r²SCAN+rVV10": {"core_hours": 331.46}, "rev-vdW-DF2": {"core_hours": 16.38}, "optB88-vdW": {"core_hours": 14.53}, "HSE06-D3(BJ)": {"core_hours": 0.05, "card_hours": 0.05}, "ωB97M-V": {"core_hours": 0.12, "card_hours": 0.09}, "searches, and other runs": {"core_hours": 82.39, "card_hours": 0.04}}}